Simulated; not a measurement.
{"formula": "PbO", "space_group": "Pbcm", "property": "refractive index and optical absorption", "method": {"name": "r²SCAN+rVV10 by independent particles, moved to HSE06's gap, without excitons, local fields, phonons or spin–orbit coupling", "program": "dft", "known_error": "In our tests on 54 crystals with direct gaps over 1.2 eV, it missed the refractive index measured below the gap by 3% on average, while Abbe numbers were about a quarter too high, and absorption near the edge was often only half the measured."}, "notes": ["Local fields would lower the index and the absorption most for light polarised perpendicular to its layers. In our tests on four layered semiconductors, that index less the one within the layers was 0.2 to 0.6 too high, so a large birefringence may be half the real one, and a small one many times too small or of the wrong sign. If p, d or f levels of Pb form a band edge, spin–orbit coupling mixes them, which can shrink the spread between polarisations.", "The onsets share the error of HSE06's gap. In our tests on 150 semiconductors to which it gave 1 to 4 eV, HSE06 missed the measured gap by 0.3 eV on average, and was up to about 1 eV too narrow in ionic ones.", "Coordinates of k are in the reciprocal axes of the conventional cell.", "The remaining notes are on the crystal's structure and ground state.", "The crystal's relaxation began in space group Pca2_1 with 8 atoms in the primitive cell, and ended within 0.03 Å of the higher symmetry of space group Pbcm.", "The gap in r²SCAN+rVV10 is typically 20 to 30% too narrow, by our tests.", "With spin–orbit coupling a gap in r²SCAN+rVV10 is usually too narrow, so it needn't be nearer the real one than the gap without."], "caution": "Some of these results are doubtful; see the notes after them.", "structure": {"cell": {"a": 5.93, "b": 5.508, "c": 4.707}, "sites": [["Pb", "4d", 0.2298, 0.0109, 0.25], ["O", "4d", 0.133, 0.407, 0.25]], "relaxed_in": "r²SCAN+rVV10", "starting_structure": "a calculated one from the Materials Project"}, "values": {"refractive_index_at_long_wavelengths": 2.46, "electronic_permittivity": 6.03, "refractive_index_at_589_nm": 2.62, "refractive_index_at_589_nm_by_polarisation": {"along a": 2.57, "along b": 2.58, "along c": 2.69}, "birefringence_at_long_wavelengths": 0.087, "birefringence_at_589_nm": 0.123, "abbe_number": 11, "onset_of_direct_absorption_at_1_per_μm_eV": 3.26, "onset_above_band_gap_eV": 0.3, "onset_of_direct_absorption_at_10_per_μm_eV": 3.58, "direct_absorption_at_589_nm_per_μm": 0, "efficiency_of_an_ideal_solar_cell_0.5_μm_thick_by_direct_absorption_percent": 2.2}, "measured": ["The measured refractive index is 2.61, the mean of three principal indices, in visible light (quoted on the web site webmineral.com).", "An index that is measured with visible or near-infrared light lies above its long-wavelength limit, and the more so the nearer the light is to the gap.", "Measured: refractive index 2.61 (massicot, at 589 nm).", "Measured: refractive index 2.51 (massicot, at 589 nm).", "Measured: size of the birefringence 0.2 (massicot).", "Measured: size of the birefringence 0.2 (massicot, at 671 nm, greatest minus least index, Li light)."], "ground_state": {"method": "r²SCAN+rVV10", "program": "dft", "energy_above_hull_meV_per_atom": 0, "magnetic_order": "none"}, "notes_on_the_results": {"notes": ["Every transition is moved up by 0.56 eV, which makes the least direct gap 3.26 eV, as in HSE06. The band gap in HSE06 is 2.96 eV, and without phonons nothing is absorbed between the two.", "The transition across r²SCAN+rVV10's least direct gap, at a point near k = (0.5, 0.43, 0.36), is allowed: its Kane energy 2|p|²/m is 2.7 eV, as a mean over polarisations (0.00 along a, 0.15 along b and 7.9 along c).", "Some polarisation reaches 1 per μm at 3.26 eV, and at 3.45 eV all of them do, a spread of 0.19 eV. By axis, it is first reached at 3.31 eV along a, 3.45 eV along b and 3.26 eV along c.", "Up to 10 eV, the mean ε₂, smoothed, has a peak of 9.4 at 5.1 eV.", "Sunlight (AM1.5G) offers 2.1 mA/cm² above the band gap of 2.96 eV, of which a film 500 nm thick on a mirror, with no reflection at its front, absorbs 0.9. With only the radiative loss of a perfect absorber with that gap, a film's efficiency would be 2.2%.", "Spin–orbit coupling, which is left out, narrows the least direct gap by 0.09 eV, and may move the onsets by as much."]}, "run_times": {"this_property": ["HSE06 single point with band energies (8 atoms, 64 k-points, bands at 5 k-points): 61 s on 16 vCPUs (AMD EPYC).", "r²SCAN+rVV10 single point with independent-particle optics, 2 runs (8 atoms, 120 k-points): 29 s (1 k-point for the optics, 15 empty bands) and 5.9 min (31 empty bands) on 4 vCPUs (Intel Xeon).", "Together these used 42 vCPU-minutes."]}}